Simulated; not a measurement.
{"formula": "Ta3Rh", "space_group": "Pm-3n", "property": "optical response and colour of a metal", "method": {"name": "r²SCAN", "program": "dft", "known_error": "In our tests on 21 metals, its reflectance near 633 nm missed the measured one by 4 percentage points in the median, but by 19 to 28 in copper, TiN and AuAl₂, and in an earlier test by 38 in VN."}, "notes": ["The spectrum is that of independent particles, without local fields or spin–orbit coupling. The free electrons' damping isn't calculated, but taken as 0.1 eV. The transitions between bands are smeared by 0.1 eV, and their lifetimes, which would smooth peaks and dips, are left out.", "A reflectance is a flat surface's at normal incidence, and the colour is that of its mirror reflection in daylight. They and ε are means over polarisations. The film is free-standing and has that mean ε, and the sunlight is AM1.5G. The sphere is far smaller than the wavelength, and a value for a range is a mean over photon energy.", "The lowest plasmon is taken as the first energy at which ε₁ rises through zero with an ε₂ under 2, or under 5 if that zero is sharp. The strongest peak of energy loss can lie far higher. Over 8 eV ε₁ often grazes zero, so the plasmon can be many eV wide, and another zero could have counted. Its energy hasn't been tested against measurement."], "structure": {"cell": {"a": 5.138}, "sites": [["Ta", "6c", 0.25, 0, 0.5], ["Rh", "2a", 0, 0, 0]], "relaxed_in": "r²SCAN", "starting_structure": "a calculated one, made by putting other elements into a structure from the Materials Project or the Crystallography Open Database and relaxing it with the learned potential PET-OMat"}, "values": {"unscreened_plasma_energy_of_free_electrons_eV": 3.75, "lowest_plasmon_eV": 10.47, "interband_onset_eV": null, "reflectance_percent": {"450 nm": 69, "550 nm": 64, "633 nm": 65, "650 nm": 64}, "permittivity_at_633_nm": {"ε1": 0.05, "ε2": 41}, "interband_ε2": {"0.5 eV": 87, "0.75 eV": 67, "1 eV": 50, "1.25 eV": 44, "1.5 eV": 42, "2 eV": 40, "3 eV": 16, "5 eV": 9.5}, "colour_CIELAB": {"L*": 84, "a*": 0, "b*": -3, "C*": 3}, "sunlight_absorbed_by_an_opaque_piece_percent": 35, "daylight_through_a_10_nm_film_percent": 10, "absorption_of_a_small_sphere_in_water_um2_per_um3": {"400 to 700 nm": 9.1, "700 to 1350 nm": 3.0}, "mean_interband_ε2_from_800_to_2500_nm": 56}, "ground_state": {"method": "r²SCAN", "program": "dft", "energy_above_hull_meV_per_atom": 0, "magnetic_order": "none"}, "notes_on_the_results": {"notes": ["The mean ε₁ first rises through zero at 0.35 eV, but with an ε₂ of 96 that is too damped to count as a plasmon. The lowest zero that is sharp, or has little loss, is the plasmon at 10.47 eV.", "Up to 8 eV, the mean ε₂ of the transitions between bands has local peaks of 88 at 0.6 eV and 11 at 5.6 eV. It is already over 1 at 0.3 eV, the lowest energy that is looked at, so no onset is given. A clear window, in which it stays under 1 just above the plasmon, is looked for only where the plasmon lies under 5 eV.", "Between 0.5 and 5 eV, a small sphere of it in water absorbs with its most prominent peak at 4.52 eV, where its cross-section for each volume is 56 μm² per μm³ and ε is −1.3 + 8.1i. The sphere's plasmon needs ε₁ near −3.5 and a small ε₂."]}, "run_times": {"this_property": ["r²SCAN single point with independent-particle optics (8 atoms, 500 k-points, 81 empty bands): 2.8 min on 4 vCPUs (AMD EPYC)."]}}